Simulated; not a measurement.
{"formula": "C12H17NO2S4", "space_group": "P-1", "property": "band gap", "method": {"name": "HSE06, without phonons or spin–orbit coupling, but for the values that name the coupling", "program": "dft", "known_error": "In our tests on crystals of molecules or rare-gas atoms, HSE06's gap was 2 to 4.6 eV narrower than our G₀W₀'s and 3.8 narrower than one measured band gap, though 0.3 above one edge of absorption."}, "notes": ["HSE06's band edges were sought on its k-mesh, at points where the ground state's bands lie at or near their edges, and where its own levels pointed to a narrower gap. So a place that symmetry doesn't fix is usually taken from those bands, and is only rough.", "Coordinates of k are in the reciprocal axes of the conventional cell."], "values": {"band_gap_eV": 4.5, "gap_type": "indirect", "valence_top_at": "near k = (0.47, 0.11, 0.22)", "conduction_bottom_at": "zone-boundary point k = (0, 0.5, 0)", "least_direct_gap_eV": 4.57, "least_direct_gap_at": "zone-boundary point k = (0, 0.5, 0)", "band_gap_with_spin_orbit_eV": 4.5}, "structure": {"cell": {"a": 7.292, "b": 8.92, "c": 11.083, "alpha": 99.43, "beta": 90.13, "gamma": 98.43}, "sites": [["C", "2i", -0.0123, 0.2256, 0.4138], ["C", "2i", 0.1604, 0.6403, 0.9026], ["C", "2i", 0.1601, 0.2499, 0.4926], ["C", "2i", 0.1747, 0.211, 0.8645], ["C", "2i", 0.2403, 0.3987, 0.5444], ["C", "2i", 0.2461, 0.1268, 0.5146], ["C", "2i", 0.2872, 0.2387, 0.9832], ["C", "2i", 0.3348, 0.166, 0.2132], ["C", "2i", 0.368, 0.6854, 0.8969], ["C", "2i", 0.4009, 0.424, 0.6163], ["C", "2i", 0.4058, 0.1504, 0.5883], ["C", "2i", 0.4828, 0.2993, 0.6389], ["H", "2i", 0.035, 0.8888, 0.6418], ["H", "2i", -0.005, 0.3113, 0.3534], ["H", "2i", 0.0291, 0.2166, 0.8836], ["H", "2i", 0.1343, 0.7628, 0.53], ["H", "2i", 0.0895, 0.7413, 0.9176], ["H", "2i", 0.1079, 0.5691, 0.8164], ["H", "2i", 0.1284, 0.5738, 0.9761], ["H", "2i", 0.1847, 0.098, 0.8119], ["H", "2i", 0.1785, 0.4959, 0.5252], ["H", "2i", 0.1889, 0.0109, 0.472], ["H", "2i", 0.2226, 0.2982, 0.8087], ["H", "2i", 0.2822, 0.3527, 0.0369], ["H", "2i", 0.2916, 0.0842, 0.2744], ["H", "2i", 0.2966, 0.278, 0.2505], ["H", "2i", 0.4382, 0.585, 0.8699], ["H", "2i", 0.4633, 0.5404, 0.653], ["H", "2i", 0.4707, 0.0541, 0.6062], ["O", "2i", 0.2097, 0.5279, 0.2801], ["O", "2i", 0.2413, 0.8078, 0.2734], ["N", "2i", 0.4073, 0.6246, 0.1241], ["S", "2i", 0.209, 0.0895, 0.0713], ["S", "2i", 0.3238, 0.6676, 0.2586], ["S", "2i", 0.4164, 0.8218, 0.794], ["S", "2i", 0.4664, 0.7691, 0.052]], "relaxed_in": "r²SCAN+rVV10", "starting_structure": "a measured one from the Crystallography Open Database"}, "ground_state": {"method": "r²SCAN+rVV10", "program": "dft", "energy_above_hull_meV_per_atom": 190, "band_gap_eV": 3.63, "magnetic_order": "none"}, "notes_on_the_results": {"notes": ["Spin–orbit coupling doesn't change the gap in r²SCAN on this structure, and so is taken not to change HSE06's."]}, "run_times": {"this_property": ["HSE06 single point with band energies (72 atoms, 8 k-points, bands at 5 k-points): 19 s on 32 vCPUs (AMD EPYC).", "r²SCAN single point, 2 runs (72 atoms): 15 s (60 k-points) and 20 s (18 k-points) on 16 vCPUs.", "r²SCAN single point with band energies, 3 runs (72 atoms, 18 k-points): from 16 s (bands at 15 k-points) to 62 s (bands at 65 k-points) on 16 vCPUs, summing to 2.0 min.", "r²SCAN+SOC single point with band energies (72 atoms, 18 k-points, with a search for the band edges over many further k-points): 26 s on 16 vCPUs (AMD EPYC).", "Together these used 59 vCPU-minutes.", "Of these, the runs added for a study of the band edges with spin–orbit coupling (methods run: r²SCAN, r²SCAN+SOC) used 49 vCPU-minutes.", "A calculation may also rest on runs that weren't added for it."]}}